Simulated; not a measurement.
{"material": "amorphous Ni₅₉Co₂₆Hf₁₅", "nominal_atomic_percent": {"Co": 26.0, "Hf": 15.0, "Ni": 59.0}, "how_its_cells_were_made": "The learned potential PET-OMat-S 1.0 cooled 4 melts of about 100 atoms (starting temperature 1800 to 2100 K) at 15 to 43 K/ps, with its pressure corrected to DFT's, to 45% of their starting temperature, and then to 300 K in a few ps. VASP, in r²SCAN at one k-point, with collinear spin from a ferromagnetic start, then relaxed each glass's atoms and volume at 0 K. So fast a quench leaves more disorder than a real glass has, and the composition may really crystallise or unmix.", "cell": "Number 1 of 4. One cell's values scatter about the glass's.", "atoms_in_the_cell": {"Co": 26, "Hf": 15, "Ni": 59}, "structure": {"method": "A learned potential's quench, relaxed in r²SCAN by VASP.", "cubic_cell_side_angstrom": 10.661, "positions_angstrom": {"Co": [[8.71, 1.66, 5.75], [7.18, 9.9, 3.36], [1.88, 5.38, 10.04], [1.32, 3.73, 0.99], [4.04, 4.79, 0.52], [10.25, 3.5, 5.17], [0.26, 8.25, 7.93], [0.88, 2.02, 9.88], [0.59, 0.78, 2.86], [6.55, 2.76, 5.92], [0.87, 9.67, 4.19], [3.38, 8.64, 10.43], [2.98, 0.5, 3.23], [3.91, 7.43, 6.57], [9.41, 2.02, 3.46], [8.08, 3.95, 4.56], [8.11, 3.53, 2.2], [2.68, 6.95, 1.12], [1.46, 2.85, 3.58], [1.93, 1.42, 1.25], [2.18, 7.09, 8.47], [7.97, 1.2, 1.68], [1.64, 7.59, 6.1], [0.38, 1.27, 5.09], [7.11, 1.61, 3.94], [6.0, 3.74, 3.44]], "Hf": [[0.74, 7.29, 3.26], [10.51, 10.52, 0.53], [2.85, 0.61, 5.85], [5.13, 2.38, 9.1], [6.91, 9.68, 8.5], [7.65, 7.13, 10.43], [0.06, 5.51, 7.17], [10.59, 1.95, 7.56], [8.19, 2.9, 9.96], [4.43, 9.16, 2.23], [5.41, 5.32, 5.71], [3.78, 2.87, 2.23], [4.72, 6.02, 2.72], [7.33, 8.2, 5.71], [4.19, 5.42, 8.69]], "Ni": [[6.54, 0.8, 10.48], [3.1, 6.55, 4.49], [6.48, 4.13, 7.78], [7.9, 9.64, 0.75], [6.01, 2.98, 0.94], [2.24, 5.11, 2.58], [8.68, 7.52, 7.78], [2.26, 10.59, 10.14], [4.68, 8.07, 8.67], [6.43, 6.63, 7.98], [3.47, 4.15, 4.46], [10.5, 4.1, 9.39], [8.79, 7.99, 3.62], [10.09, 2.48, 1.15], [7.13, 6.15, 3.97], [9.43, 9.97, 2.63], [5.1, 6.93, 0.27], [8.86, 6.07, 2.36], [3.07, 8.95, 4.53], [7.93, 5.7, 6.34], [6.72, 5.28, 1.55], [6.8, 7.8, 2.18], [0.68, 9.97, 6.41], [1.05, 8.24, 10.42], [7.42, 1.59, 7.86], [5.6, 0.94, 2.36], [0.41, 5.99, 1.12], [4.48, 10.48, 8.96], [4.08, 3.27, 6.83], [9.05, 4.94, 0.4], [8.4, 5.3, 8.72], [0.48, 10.45, 8.71], [10.0, 8.05, 5.71], [1.83, 9.38, 1.86], [5.1, 1.07, 6.92], [2.71, 5.34, 6.57], [9.37, 8.89, 9.56], [1.81, 3.08, 6.02], [4.19, 0.73, 0.52], [2.58, 9.39, 7.9], [5.1, 10.41, 4.48], [1.2, 5.12, 4.72], [8.73, 3.59, 7.12], [5.7, 9.22, 0.04], [8.89, 0.56, 9.45], [2.69, 1.38, 8.26], [4.99, 9.4, 6.63], [9.59, 5.88, 4.67], [6.28, 4.84, 10.01], [10.38, 4.32, 2.83], [10.26, 6.57, 9.57], [5.2, 7.87, 4.44], [9.07, 10.12, 7.26], [9.18, 10.2, 4.88], [3.04, 2.84, 10.27], [9.69, 8.0, 1.18], [2.01, 3.73, 8.28], [4.68, 2.07, 4.61], [7.0, 0.07, 5.91]]}}, "density": {"method": "The volume that VASP's r²SCAN gave after the learned potential's quench.", "known_error": "Against 31 measured amorphous metals it was 3% high on average, and its root-mean-square error in a change was 9%.", "g_per_cm3": 10.5}}